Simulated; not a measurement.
{"formula": "Sr2AlWO6", "space_group": "I4/mmm", "property": "phonon spectrum", "method": {"name": "harmonic phonons by finite displacements in r²SCAN+U", "program": "The DFT code for the forces and phonopy 4.13 for the dynamical matrices, with our own scripts for the force constants, their interpolation and the sums", "known_error": "In our tests of r²SCAN on magnetic insulators, mostly with a U, the highest optical frequency at Γ, without any longitudinal shift, was typically 1% from the measured one and at worst 35% (17 crystals), and the entropy, which lacks the spins' part, up to 22% too low (4). Those tests had phonopy's usual interpolation, and not this one, which hasn't been tested against measurement. It's least sure for the softest sound waves, which it can make too stiff or too soft, and so for the displacements, above all in layers, chains or molecules."}, "notes": ["The force constants are from frozen waves at 8 distinct wavevectors, on a superlattice that is at least 10 Å across.", "Its magnetic state has less symmetry than its space group, as has any distortion that comes with it, which can split modes, and where it makes two kinds of one named point, the softer is listed.", "The LO–TO splitting is from Born charges and ε∞ found by perturbation theory with PBEsol+U, on the crystal as relaxed in PBEsol+U, with a U of 6.2 eV on W, so the longitudinal modes and the highest frequency are less sure than the rest.", "The sums over the modes are given whether or not the crystal survives to each temperature, and leave out anharmonicity, thermal expansion and the spins' part.", "An instability between the calculated wavevectors could be missed, as could a weak one to a uniform strain.", "The Debye temperature is that of a Debye spectrum with the same mean frequency, and can lie far from the usual one, which rests on the sound waves.", "Wavevectors q are in the reciprocal axes of the conventional cell.", "The values leave out spin–orbit coupling.", "The remaining notes are on the crystal's structure and ground state.", "The gap in r²SCAN+U may be too narrow, but a U on Mo or W can also open a gap in a crystal that is really a metal.", "The magnetic orders were compared without spin–orbit coupling, which is strong on W, and can change which is lowest.", "r²SCAN+U can choose the wrong magnetic order, or give one to a crystal that really has none.", "A U can give moments to a compound with one d electron that really has none, as it does the metal SrVO₃, and VO₂, whose ions really pair."], "caution": "The crystal's structure or ground state is in some doubt; see the notes after the results.", "structure": {"cell": {"a": 5.54, "c": 7.626}, "sites": [["Sr", "4d", 0, 0.5, 0.25], ["Al", "2a", 0, 0, 0], ["W", "2b", 0, 0, 0.5], ["O", "4e", 0, 0, 0.2503], ["O", "8h", 0.2437, 0.2437, 0]], "relaxed_in": "r²SCAN+U (U = 3 eV on W)", "starting_structure": "a calculated one, made by putting other elements into a structure from the Materials Project or the Crystallography Open Database and relaxing it with the learned potential PET-OMat"}, "values": {"has_imaginary_modes": false, "highest_frequency_cm-1": 876, "optical_frequencies_at_gamma_cm-1": [38, 39, 47, 137, 144, 144, 144, 150, 150, 277, 281, 281, 284, 308, 309, 404, 410, 413, 413, 414, 435, 596, 602, 628, 628, 690, 876], "frequencies_at_zone_boundary_cm-1": {"q = (1/2, 1/2, 0)": [89, 98, 104, 114, 118, 120, 155, 157, 168, 185, 245, 254, 265, 275, 309, 320, 324, 332, 336, 339, 429, 440, 465, 498, 604, 625, 625, 684, 756, 856], "q = (1/2, 0, 1/2)": [92, 101, 115, 120, 121, 139, 156, 162, 201, 201, 208, 208, 220, 274, 285, 311, 324, 328, 395, 398, 422, 427, 464, 521, 522, 559, 673, 685, 819, 859], "q = (0, 0, 1)": [100, 105, 105, 107, 110, 111, 159, 159, 161, 186, 274, 280, 295, 295, 315, 324, 334, 334, 336, 336, 442, 461, 461, 507, 610, 611, 611, 694, 802, 842]}, "dispersion_cm-1": {"(ζ, 0, 0)": {"ζ = 0": [0, 0, 0, 38, 39, 47, 137, 143, 144, 144, 150, 174, 277, 281, 284, 294, 308, 369, 404, 410, 413, 414, 435, 515, 596, 602, 628, 690, 749, 876], "ζ = 1/2*": [88, 89, 111, 128, 128, 149, 150, 164, 178, 189, 198, 215, 251, 282, 287, 303, 321, 340, 389, 391, 412, 417, 490, 505, 525, 603, 673, 683, 777, 864], "ζ = 1": [100, 105, 105, 107, 110, 111, 159, 159, 161, 186, 274, 280, 295, 295, 315, 324, 334, 334, 336, 336, 442, 461, 461, 507, 610, 611, 611, 694, 802, 842]}, "(ζ, ζ, 0)": {"ζ = 0": [0, 0, 0, 38, 39, 47, 137, 143, 144, 144, 150, 174, 277, 281, 284, 294, 308, 369, 404, 410, 413, 414, 435, 515, 596, 602, 628, 690, 749, 876], "ζ = 1/4*": [68, 73, 80, 123, 128, 129, 131, 146, 152, 173, 183, 189, 278, 286, 290, 292, 309, 332, 381, 388, 418, 438, 460, 502, 592, 605, 625, 686, 766, 870], "ζ = 1/2": [89, 100, 104, 114, 118, 120, 155, 157, 168, 185, 244, 253, 271, 275, 309, 320, 325, 332, 336, 339, 424, 440, 465, 498, 604, 625, 625, 684, 756, 856]}, "(0, 0, ζ)": {"ζ = 0": [0, 0, 0, 38, 39, 47, 143, 144, 144, 150, 150, 160, 277, 281, 281, 308, 309, 382, 404, 410, 413, 413, 414, 539, 596, 602, 628, 628, 812, 876], "ζ = 1/2*": [70, 71, 86, 126, 127, 127, 135, 154, 155, 185, 190, 190, 278, 281, 296, 315, 316, 343, 382, 383, 424, 453, 453, 517, 600, 618, 618, 628, 825, 864], "ζ = 1": [100, 105, 105, 107, 110, 111, 159, 159, 161, 186, 274, 280, 295, 295, 315, 324, 334, 334, 336, 336, 442, 461, 461, 507, 610, 611, 611, 694, 802, 842]}}, "density_of_states": {"bin_width_cm-1": 50, "percent_of_modes": [0, 5, 17, 13, 5, 10, 10, 6, 7, 4, 4, 4, 4, 5, 0, 2, 2, 3]}, "mean_frequency_cm-1": 343, "mean_frequency_by_element_cm-1": {"Sr": 135, "Al": 404, "W": 199, "O": 426}, "debye_temperature_of_the_mean_frequency_K": 657, "widest_gap_cm-1": 55, "branch_groups": [{"branches": 28, "range_cm-1": [0, 694], "kinetic_energy_percent": {"O": 57, "Sr": 21, "Al": 11, "W": 11}}, {"branches": 1, "range_cm-1": [749, 825], "kinetic_energy_percent": {"O": 95}}, {"branches": 1, "range_cm-1": [837, 876], "kinetic_energy_percent": {"O": 98}}], "zero_point_energy_meV_per_atom": 63.7, "vibrational_free_energy_meV_per_atom": {"50 K": 64, "100 K": 62, "200 K": 52, "298 K": 34, "600 K": -56, "1000 K": -232}, "vibrational_entropy_J_per_K_mol_atoms": {"50 K": 1.2, "100 K": 5.2, "200 K": 13.7, "298 K": 20.8, "600 K": 35.9, "1000 K": 48.0}, "isochoric_heat_capacity_J_per_K_mol_atoms": {"50 K": 3.2, "100 K": 8.7, "200 K": 15.8, "298 K": 19.4, "600 K": 23.2, "1000 K": 24.3}, "isochoric_specific_heat_at_298_K_J_per_g_K": 0.403, "mean_on_site_force_constant_N_per_m": {"Sr": 108, "Al": 278, "W": 607, "O": 213}, "rms_displacement_along_one_axis_at_298_K_Å": {"Sr": 0.078, "Al": 0.058, "W": 0.049, "O": 0.085}, "rms_displacement_along_one_axis_at_0_K_Å": {"Sr": 0.04, "Al": 0.042, "W": 0.025, "O": 0.058}, "rms_displacement_by_axis_at_298_K_Å": {"Sr": {"c": 0.08, "perpendicular to c": 0.076}, "Al": {"c": 0.057, "perpendicular to c": 0.059}, "W": {"c": 0.049, "perpendicular to c": 0.049}, "O": {"c": 0.085, "perpendicular to c": 0.085}}}, "ground_state": {"method": "r²SCAN+U", "program": "dft", "energy_above_hull_meV_per_atom": 15, "magnetic_order": "antiferromagnetic"}, "notes_on_the_results": {"notes": ["For the interpolation, each force constant, apart from the dipoles' part, which is summed by Ewald's method, is shared among its pair's periodic images, with weights that fall as the seventh power of their distance, and the shares are then adjusted to meet Born and Huang's conditions of rotational invariance and zero stress. That leaves the modes at the superlattice's own wavevectors as they were calculated.", "The optical frequencies at Γ are without the shift of the longitudinal modes, which takes none above the highest.", "The zone's boundary is listed only where a wave doubles the cell. The softest mode there has 100% of its kinetic energy on O. O moves furthest.", "The forces are those of its calculated antiferromagnetic order at 0 K.", "The dispersion's lines are in the reciprocal axes of the conventional cell, and run from Γ up to the wave that doubles the primitive cell. A point with * is interpolated, which is least sure for the lowest branches, and can make a real mode imaginary, or an imaginary one real. At ζ = 0 the longitudinal modes have their shift for that direction. The moments make some equivalent directions unlike. Each line is only one of those, and its indices don't say which.", "The remaining notes are on the crystal's structure and ground state.", "The crystal's relaxation began in space group C2/m with 10 atoms in the primitive cell, and ended within 0.03 Å of the higher symmetry of space group I4/mmm.", "The lowest calculated mixture of competing phases rests on the fitted energy of W, with which that metal's compounds are usually off by 0.1 eV for each of its atoms, and seldom by over 0.3. Alloys and other metal-rich compounds of W are left out in r²SCAN+U, and one of them might lower the mixture."]}, "run_times": {"this_property": ["r²SCAN+U single point, 151 runs (spin-polarised): from 15 s (20 atoms, 108 k-points) to 78 s (40 atoms, 54 k-points) on 16 vCPUs, summing to 97 min.", "PBEsol+U single point, 4 runs (20 atoms, spin-polarised): from 7 s (24 k-points, light settings) to 15 s (36 k-points) on 4 vCPUs (Intel Xeon), summing to 48 s.", "PBEsol+U search for the lowest filling of the orbitals, 2 runs (20 atoms, 12 k-points, spin-polarised, light settings): 6 to 37 s each on 4 vCPUs (Intel Xeon).", "PBEsol+U relaxation, 2 runs (20 atoms, spin-polarised): 14 s (36 k-points, 8 steps) and 18 s (168 k-points, 2 steps) on 16 vCPUs (AMD EPYC).", "PBEsol+U single point with band energies, 2 runs (20 atoms, 168 k-points, spin-polarised): 19 s (bands at 50 k-points) and 24 s (bands at 147 k-points) on 16 vCPUs (AMD EPYC).", "PBEsol+U DFPT permittivity and Born charges with their ground state (20 atoms, 64 k-points, further k-points of its own for the field's response, spin-polarised): 67 s on 16 vCPUs (AMD EPYC).", "phonopy, phonon spectrum and thermal properties from given force constants (10 atoms): 5 s on 4 vCPUs (AMD EPYC).", "phonopy, phonon spectrum and thermal properties from given force constants (10 atoms): 47 s on 1 vCPU (Intel Xeon).", "phonopy, phonon density of states from given force constants (10 atoms): 21 s on 1 vCPU (Intel Xeon).", "phonopy, phonon dispersion from given force constants (10 atoms): 1 s on 1 vCPU (Intel Xeon).", "Together these used 27 vCPU-hours."]}}